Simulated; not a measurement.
{"formula": "BaCaO2", "space_group": "Pnma", "property": "point defect", "of": {"defect": "K on Ba's site"}, "method": {"name": "r²SCAN supercell at one k-point, searched from several starting structures in PBEsol, relaxed in VASP, given its energies by single points in our DFT code, corrected for its size, and set against HSE06's band edges", "program": "VASP 6.6.1 for the supercells' structures, with our DFT code for their energies, our DFT code for the band edges and the permittivity, and pydefect 0.10.1 for the correction", "known_error": "Twenty-four acceptors' levels were 0.26 eV from measured ones on average, and mostly too deep, and localised holes were up to 0.8 eV too deep; formation energies were 0.5 eV off for Schottky and Frenkel pairs, nearly all in halides, and a like calculation of neutral oxygen vacancies was 0.8 eV off. All those tests but the oxygen vacancies' had VASP's energies for the supercells, and not our DFT code's. The cells weren't relaxed again in our DFT code, which would usually change the energies only slightly. A capture's relaxation and emission peak are more sensitive to that."}, "notes": ["Charges from +1 to −1 were calculated, in a supercell of 64 atoms whose images lie 9.7 Å apart. There, at one mean-value k-point, away from Γ, VASP relaxed ten defect structures with PBEsol, and then, with r²SCAN, the best at each charge that the defect held. A relaxation stops, often at its first step in the second functional, once it is predicted to gain under 4 meV more in the first or 8 meV in the second, and that gain is counted. One that runs out of steps may have up to 50 meV left. The size correction (after Kumagai and Oba) uses a static permittivity of 15.0 to 18.8 by axis.", "The remaining notes are on the crystal's structure and ground state.", "The gap in r²SCAN is typically 20 to 30% too narrow, by our tests."], "caution": "Some of these results are doubtful; see the notes after them.", "values": {"host_band_gap_eV": 4.27, "stable_charges": null, "transition_levels": [{"charges": "0/-1", "above_valence_band_eV": null, "below_conduction_band_eV": null}], "formation_energy_with_fermi_level_at_valence_band_top_eV": {"+1": null, "0": 0.65, "-1": 1.44}, "formation_energy_with_fermi_level_in_mid_gap_eV": -0.69, "growth_for_these_energies": {"favours_the_defect": "most", "chemical_potentials_from_elements_at_0_K_eV": {"K": -1.26, "Ba": -4.42}, "in_equilibrium_with": ["the phases into which the crystal would decompose, in its place", "solid BaO from the Materials Project", "solid K₂O₂ from the Materials Project"]}, "unpaired_electrons": {"0": 1, "-1": 0}, "capture_of_a_carrier": {"charge_before": 0, "captures": "electron", "zero_phonon_line_eV": 3.48, "relaxation_energy_eV": 0.78, "mean_phonon_energy_meV": 43, "huang_rhys_factor": 18.1, "classical_barrier_to_nonradiative_capture_eV": 2.35, "emission_peak_if_radiative_eV": 2.7, "emission_width_at_300_K_eV": 0.52}}, "structure": {"cell": {"a": 6.256, "b": 3.713, "c": 12.127}, "sites": [["Ba", "4c", 0.0896, 0.25, 0.1421], ["Ca", "4c", 0.413, 0.25, 0.8926], ["O", "4c", 0.1561, 0.25, 0.752], ["O", "4c", 0.2158, 0.25, 0.4817]], "relaxed_in": "r²SCAN", "starting_structure": "a calculated one from the Materials Project"}, "ground_state": {"method": "r²SCAN", "program": "our DFT code", "energy_above_hull_meV_per_atom": 59, "magnetic_order": "none"}, "notes_on_the_results": {"notes": ["Aligned by the mean electrostatic potential, HSE06's valence-band top lies 0.72 eV below r²SCAN's, and its conduction-band bottom 0.33 eV above r²SCAN's, whose gap is 3.22 eV with the supercell's settings. Unless it is said below, a deep level stays put while those edges move, so its depth changes by that edge's shift.", "The formation energies and levels are from single points in our DFT code with r²SCAN, at the same k-point, on the structures that VASP relaxed: the perfect cell's and the defect's at charges of +1 and −1, and also as the trapped hole distorts it. The elements' energies are our DFT code's too, as the chemical potentials are. The structures, the spins, the orbitals that decide which states count and the relaxation that follows a capture are VASP's. So are r²SCAN's own gap and band edges above, and the energy by which the perfect crystal traps a carrier, which therefore compares only roughly with the energies here.", "At the level (0/−1) the hole is localised on a pair of O that were 3.10 Å apart. Its energy is taken from the orbital that it empties, in the distorted cell with that orbital filled, since r²SCAN would spread it out, and moves with the valence-band top from r²SCAN to HSE06. It isn't known whether the defect can turn positive, since no starting structure put a second hole into the first one's distortion.", "At a charge of −1, it has 7 O at 2.84 to 3.00 Å, where Ba had 7 O at 2.73 to 2.95 Å. At a charge of 0 the defect has the localised hole. It is shared by two O, which close from 3.10 to 2.89 Å and hold 52% and 24% of its orbital.", "At a charge of +1 it or the atoms near it can rearrange, but the best such structure that was found didn't come out stable: it has 7 O at 2.52 to 3.05 Å, where Ba had 7 O at 2.73 to 2.95 Å, and lies 0.3 Å off the site, and one O atom has moved 1.1 Å off its site, and two O have formed a bond of 1.55 Å.", "These energies put the crystal 59 meV per atom above its competing phases of other formulas, so it is taken as level with them, which narrows the chemical potentials' range or fixes them.", "At a charge of 0 the defect can capture an electron from the conduction-band bottom, which frees 3.48 eV. The atoms then move, by 2.3 amu^½ Å in mass-weighted distance, and give 0.78 eV to phonons, so the emission peaks at 2.70 eV. Of that relaxation, 0.34 eV is the correction for the cell's size, mostly for the ions' polarisation beyond it. The motion and its forces are only those within the cell. By the forces that set off that motion, the phonons' mean energy is 43 meV, and so the Huang–Rhys factor is 18. That makes the band 0.43 eV wide at half its height in the cold, and 0.52 eV at 300 K. The two states' parabolas cross 2.3 eV up, which is the classical barrier to capture without light. Any error in HSE06's gap passes into these energies. Stiff modes rule the phonons' mean energy, so the Huang–Rhys factor is a lower bound. In our tests in GaN, this method's emission peaks were 0.15 to 0.9 eV too low.", "By this method a hole also traps itself in the perfect crystal, by 0.44 eV, so no more than the rest of its depth binds it to the defect.", "O₂ is taken as no richer than at 1000 K and 1 bar, and all else is at 0 K. With the Fermi level less than 2.83 eV below the conduction-band bottom its energy is below zero, so it would form until it had pushed the Fermi level back. No growth is in equilibrium with so unstable a crystal. Its own atoms' chemical potentials are on average 0.06 eV higher than those that are used, and one element's may be many times that, which would shift the formation energies, but not the levels.", "Only the nearest neighbours are listed, so longer bonds may be left out. HSE06 often makes so wide a gap too narrow, by a few tenths of an eV or, in the widest, by over 2 eV, so levels may lie further from one edge or both than is given, and one just inside the true gap may be missed. The edges' error also passes into the formation energies of charged states, and of those with a shallow or localised carrier.", "With two or more holes, this defect may have a lower structure than the search found, since two O atoms can then bond, and not every pair was tried. So the values that this is likeliest to change aren't given, and the others are for the structures that were found."]}, "run_times": {"this_property": ["Our DFT code, r²SCAN single point (16 atoms, 30 k-points): 11 s on 4 vCPUs (AMD EPYC).", "Our DFT code, HSE06 single point with band energies (16 atoms, 30 k-points, bands at 1 k-point): 40 s on 16 vCPUs (AMD EPYC).", "Our DFT code, r²SCAN single point with band energies (16 atoms, 64 k-points, bands at 4 k-points): 14 s on 4 vCPUs (AMD EPYC).", "Our DFT code, r²SCAN DFPT Γ-point phonons, permittivity and Born charges with their ground state (16 atoms, 30 k-points, further k-points of its own for the field's response): 34 s on 16 vCPUs (AMD EPYC).", "pydefect, finite-size charge corrections, 18 runs: 2 to 4 s each on 4 vCPUs (AMD EPYC), summing to 47 s.", "Our DFT code, r²SCAN single point, 4 runs (64 atoms, 1 k-point): from 17 s to 30 s (charged cell) on 4 vCPUs (Intel Xeon), summing to 95 s.", "Our DFT code, r²SCAN single point with band energies (16 atoms, 64 k-points, bands at 14 k-points): 82 s on 4 vCPUs (Intel Xeon).", "Its runs, timed or not, include those on the perfect crystal, and any on an element, but not those behind its hull of competing phases."]}}